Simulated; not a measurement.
{"material": "amorphous ZrSiO₄", "defect": "interstitial H", "method": "These results are calculated by density functional theory, in the hybrid HSE06 unless a key names another functional. The film is modelled by 6 periodic cells, with no surface, which were chosen from 8 for a low energy, a wide gap and few dangling bonds. First the learned potential PET-MAD-S 1.6 quenched them from the melt at about 70 K/ps, with springs to keep hot anions from pairing. r²SCAN then aged each by keeping whichever of over 100 local disturbances lowered it, and r²SCAN+rVV10 relaxed it to zero stress. Plain r²SCAN then relaxed its atoms once more. Each site is a random hollow of a cell. The film only relaxes about the defect, and isn't melted or annealed with it, so an impurity that was there during growth may be bonded otherwise. The search can move the defect by a bond or more, and to another place at each charge. Our plane-wave PAW DFT code relaxed each charge at fixed volume and spin, first in r²SCAN (500 eV) from distorted starts and from the neighbouring charges' structures, and then in HSE06 (450 eV) from the best of those, at Γ. Spin–orbit coupling and zero-point motion are left out. Charged cells have Kumagai and Oba's correction, and vertical levels that of Gake et al., both in our own code, with the film's dielectric constants from perturbation theory in r²SCAN, at Γ in one to three of its cells.", "known_error": "In our tests, mostly on vacancies, H and main-group guests in oxides and nitrides, a site's thermodynamic level in HSE06 moved by 0.05 eV in VASP at the same structures (root mean square), by 0.2 in a cell four times as large, and by 0.2 with 60% more starts, which moved a mean of six sites by 0.1. Most hardly moved, and a few by 1 eV or more. Those starts moved HSE06's vertical levels by 0.4 eV, and formation energies in both HSE06 and r²SCAN by 0.2, apart from two sites in Si₃N₄. Where we compared them, HSE06's gaps of such cells lay from about 1.5 eV under measured ones (SiO₂ and AlN) to about 1 over (Nb₂O₅), so whether a level near an edge is in a real film's gap isn't settled.", "check_against_measurements": "In HSE06, eleven vertical levels in amorphous oxides were 0.9 eV from measured absorption, photoemission and detrapping energies (root mean square), which misses our bar of 0.6, though an absorption also has the attraction that these leave out. The error in a change was 1.2 eV, against 2.1 for predicting none. HSE06's thermodynamic levels in two silicate glasses failed against redox potentials in melts: under 80% of pairs were in order, and changes were worse than predicting none. A melt compensates each charge and these cells don't, and the errors follow the defect's charge, by about 1 eV for each unit.", "definitions": "A level is the Fermi level at which two relaxed charges are equal in energy, whatever barrier lies between them. A vertical level keeps the atoms of its first charge, and has no attraction between electron and hole. Each method's edges are its own highest filled and lowest empty levels of the same cell with nothing added. They can be tail states, and they and the film's own traps can lie on the miscoordinated atoms that a fast quench leaves. U is the level at which a charge gains an electron less that at which it loses one. It is given only at sites where every carrier is on or beside the defect, so its mean needn't be the difference of the mean levels. A carrier counts as spread if under about half of it lies in a sphere of 15 atoms' volume. So small a cell can't hold a shallow, hydrogen-like state. A state with no unpaired electron is spin-restricted. Each method has its own state of each charge, which is the lowest that it found, except that one with a spread carrier has to be 0.7 eV lower to count, and one with a carrier trapped elsewhere 0.5 eV. Charges that weren't tried can be lower, as the film itself can trap further carriers. A bond is any contact within 0.45 Å of the covalent radii's sum that no third atom bridges at over 80°. Formation energies have the Fermi level at the method's own valence edge, and exchange atoms with H₂ molecules. They leave out what the glass itself gained, where undoing the defect shows a gain. An atom's spin or share is that in its Voronoi cell.", "charges_tried": ["+1", "0", "−1"], "site": "5 of 6", "place_angstrom": [3.74, 1.41, 0.85], "the_host_cells_atoms_by_number_of_bonds_in_r2scan": {"O": {"2": 34, "3": 36, "4": 2}, "Si": {"4": 16, "5": 2}, "Zr": {"5": 5, "6": 8, "7": 3, "8": 2}}, "structure_before_relaxing_made_from_the_r2scan_host": {"lattice_angstrom": [[11.803, -0.205, 0.02], [-0.202, 11.29, 0.054], [0.018, 0.055, 11.088]], "positions_angstrom": {"O1": [4.84, 5.66, 4.87], "O2": [3.04, 10.7, 7.77], "O3": [6.92, 8.67, 2.44], "O4": [7.75, 3.06, 1.81], "O5": [8.9, 2.7, 4.24], "O6": [6.62, 10.91, 5.34], "O7": [11.42, 4.5, 10.16], "O8": [1.6, 6.0, 0.35], "O9": [10.36, 0.57, 4.8], "O10": [9.71, 6.46, 0.41], "O11": [6.8, 9.79, 11.01], "O12": [1.65, 3.48, 7.23], "O13": [2.8, 0.0, 2.19], "O14": [5.56, 0.78, 7.35], "O15": [2.53, 6.04, 6.78], "O16": [4.6, 2.65, 2.06], "O17": [0.1, 8.46, 0.09], "O18": [9.66, 9.51, 0.78], "O19": [3.45, 1.85, 8.62], "O20": [-0.08, 5.3, 6.83], "O21": [6.94, 4.26, 6.98], "O22": [9.38, 7.53, 2.69], "O23": [0.31, 4.27, 1.89], "O24": [11.56, 6.36, 2.24], "O25": [3.39, 4.48, 8.83], "O26": [10.3, 9.24, 7.21], "O27": [2.0, 6.81, 2.85], "O28": [7.68, 6.57, 7.93], "O29": [9.44, 4.84, 2.73], "O30": [5.14, 10.77, 2.9], "O31": [6.4, 9.01, 8.49], "O32": [1.45, 2.07, 1.13], "O33": [4.17, 3.37, 6.58], "O34": [1.29, 8.64, 7.42], "O35": [7.67, 7.07, 4.68], "O36": [1.55, 6.72, 8.95], "O37": [10.91, 10.2, 9.64], "O38": [3.96, 11.21, 5.28], "O39": [0.97, 7.35, 5.25], "O40": [2.26, 9.11, 3.93], "O41": [5.67, 1.91, 4.82], "O42": [4.54, 7.78, 3.48], "O43": [0.74, 11.01, 5.52], "O44": [7.66, 1.37, 10.82], "O45": [4.85, 11.05, 9.63], "O46": [0.52, 0.98, 3.12], "O47": [11.47, 2.11, 9.38], "O48": [3.8, 9.2, 0.56], "O49": [2.64, 4.49, 2.29], "O50": [7.05, 4.51, 3.92], "O51": [8.62, 11.03, 8.54], "O52": [10.36, 7.45, 4.99], "O53": [7.32, 6.33, 1.58], "O54": [0.27, 10.95, 0.82], "O55": [6.78, 4.69, 9.61], "O56": [3.39, 8.17, 6.28], "O57": [9.96, 2.01, 0.9], "O58": [9.12, 4.36, 8.5], "O59": [11.32, 9.68, 3.53], "O60": [10.05, 2.44, 6.69], "O61": [8.86, 8.61, 9.33], "O62": [8.16, 0.5, 2.21], "O63": [6.96, 7.34, 10.33], "O64": [5.2, 5.21, 2.16], "O65": [3.73, 7.69, 8.8], "O66": [4.67, 6.9, 11.0], "O67": [8.72, 9.48, 4.32], "O68": [11.48, 2.94, 4.62], "O69": [10.67, 6.86, 8.58], "O70": [4.23, 4.42, 11.19], "O71": [2.75, 2.14, 4.15], "O72": [1.81, 4.79, 4.79], "Si73": [9.73, 9.84, 8.59], "Si74": [7.65, 4.94, 8.26], "Si75": [3.2, 3.25, 7.83], "Si76": [4.25, 0.46, 8.34], "Si77": [2.5, 7.51, 7.68], "Si78": [9.95, 6.15, 1.97], "Si79": [5.6, 0.52, 5.74], "Si80": [1.34, 0.57, 1.73], "Si81": [8.29, 3.77, 3.19], "Si82": [4.1, 4.13, 1.69], "Si83": [11.12, 9.65, 0.08], "Si84": [11.67, -0.24, 4.31], "Si85": [10.16, 2.16, 5.12], "Si86": [7.5, 7.87, 8.85], "Si87": [8.97, 7.92, 4.28], "Si88": [8.39, 1.69, 1.14], "Si89": [1.3, 5.62, 1.9], "Si90": [1.41, 4.88, 6.36], "Zr91": [2.38, 10.02, 6.02], "Zr92": [6.99, 11.2, 9.65], "Zr93": [3.08, 6.81, 4.72], "Zr94": [0.36, 8.09, 3.58], "Zr95": [11.3, 7.53, 6.87], "Zr96": [6.24, 6.6, 3.38], "Zr97": [5.0, 8.76, 10.14], "Zr98": [8.11, 8.26, 0.83], "Zr99": [10.86, 3.55, 8.13], "Zr100": [7.22, 10.44, 3.47], "Zr101": [1.23, 3.14, 3.44], "Zr102": [3.76, 9.4, 2.48], "Zr103": [5.73, 3.96, 5.52], "Zr104": [11.62, 2.78, 11.2], "Zr105": [4.21, 1.22, 3.32], "Zr106": [3.13, 5.95, 10.06], "Zr107": [11.59, 6.54, 10.23], "Zr108": [6.14, 5.48, 0.19], "H109": [3.74, 1.41, 0.85]}}, "gap_in_hse06_ev": 5.63, "gap_in_r2scan_ev": 4.43, "levels": [{"charges": "+1/0", "above_valence_edge_in_hse06_ev": 4.72, "below_conduction_edge_in_hse06_ev": 0.91, "above_valence_edge_in_r2scan_ev": 3.9, "notes_on_hse06": ["Here the spin changes on the atoms beside the H, and hardly on the H itself."]}, {"charges": "0/−1", "above_valence_edge_in_hse06_ev": 3.45, "below_conduction_edge_in_hse06_ev": 2.18, "above_valence_edge_in_r2scan_ev": 2.51, "notes_on_hse06": ["Here the spin changes on the atoms beside the H, and hardly on the H itself."]}, {"charges": "+1/−1", "above_valence_edge_in_hse06_ev": 4.08, "below_conduction_edge_in_hse06_ev": 1.55, "above_valence_edge_in_r2scan_ev": 3.2}], "vertical_levels": [{"from_charge": "+1", "to_charge": "0", "above_valence_edge_in_hse06_ev": 5.6, "below_conduction_edge_in_hse06_ev": 0.03}, {"from_charge": "0", "to_charge": "+1", "above_valence_edge_in_hse06_ev": 3.45, "below_conduction_edge_in_hse06_ev": 2.18}], "u_by_charge_in_hse06_ev": {"0": -1.27}, "states_in_hse06": [{"charge": "+1", "unpaired_electrons": 0, "carriers": "on or beside the defect", "lowest_of_the_charges_tried_at_fermi_levels": "below 4.08 eV", "formation_energy_in_hse06_ev": -3.41, "formation_energy_in_r2scan_ev": -2.56, "correction_included_in_hse06_ev": 0.17, "bonds_of_the_added_H": "O at 0.96 Å", "unpaired_electrons_tried_in_either_method": [0], "starts": {"HSE06": 1, "r²SCAN": 27}, "largest_force_ev_per_angstrom": 0.02, "relaxed_positions_of_atoms_that_moved_over_0.15_angstrom": {"O31": [6.37, 8.8, 8.37], "O48": [3.7, 9.35, 0.43], "O58": [9.1, 4.23, 8.57], "Zr97": [5.11, 8.71, 9.98], "H109": [3.58, -1.07, 0.13]}}, {"charge": "0", "unpaired_electrons": 1, "carriers": "on or beside the defect", "formation_energy_in_hse06_ev": 1.3, "formation_energy_in_r2scan_ev": 1.34, "bonds_of_the_added_H": "O at 0.96 Å", "atoms_with_most_spin": [{"atom": "Zr102", "spin": 0.53, "from_the_added_atom_angstrom": 2.6, "bonds": "O at 2.02, O at 2.08, O at 2.09, O at 2.16, O at 2.29 Å"}, {"atom": "Zr105", "spin": 0.15, "from_the_added_atom_angstrom": 3.8, "bonds": "O at 1.93, O at 1.98, O at 2.11, O at 2.19, O at 2.27, O at 2.30 Å"}], "unpaired_electrons_tried_in_either_method": [1], "starts": {"HSE06": 1, "r²SCAN": 33}, "largest_force_ev_per_angstrom": 0.012, "relaxed_positions_of_atoms_that_moved_over_0.15_angstrom": {"O13": [2.78, 0.0, 1.97], "O31": [6.33, 8.82, 8.4], "O48": [3.72, 9.42, 0.43], "H109": [3.58, -1.0, 0.14]}}, {"charge": "−1", "unpaired_electrons": 0, "lowest_of_the_charges_tried_at_fermi_levels": "above 4.08 eV", "formation_energy_in_hse06_ev": 4.75, "formation_energy_in_r2scan_ev": 3.85, "correction_included_in_hse06_ev": 0.13, "bonds_of_the_added_H": "Si at 1.47 Å", "other_minima": [{"uncorrected_energy_over_this_in_hse06_ev": 0.11, "unpaired_electrons": 0}], "unpaired_electrons_tried_in_either_method": [0], "starts": {"HSE06": 2, "r²SCAN": 22}, "largest_force_ev_per_angstrom": 0.007, "relaxed_positions_of_atoms_that_moved_over_0.15_angstrom": {"O13": [2.88, 0.04, 2.05], "O32": [1.51, 2.04, 0.8], "O46": [0.54, 1.18, 3.2], "O68": [11.51, 3.04, 4.74], "O71": [2.84, 2.29, 4.17], "Si80": [1.88, 0.46, 0.79], "Si84": [11.76, -0.13, 4.25], "H109": [2.63, 0.13, -0.42]}}]}